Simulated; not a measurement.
{"formula": "Nb2IrB2", "space_group": "P4/mbm", "property": "optical response and colour of a metal", "method": {"name": "r²SCAN", "program": "dft", "known_error": "In our tests on 21 metals, its reflectance near 633 nm missed the measured one by 4 percentage points in the median, but by 19 to 28 in copper, TiN and AuAl₂, and in an earlier test by 38 in VN."}, "notes": ["The spectrum is that of independent particles, without local fields or spin–orbit coupling. The free electrons' damping isn't calculated, but taken as 0.1 eV. The transitions between bands are smeared by 0.1 eV, and their lifetimes, which would smooth peaks and dips, are left out.", "A reflectance is a flat surface's at normal incidence, and the colour is that of its mirror reflection in daylight. They and ε are means over polarisations. The film is free-standing and has that mean ε, and the sunlight is AM1.5G. The sphere is far smaller than the wavelength, and a value for a range is a mean over photon energy. The dip is the lowest clear local minimum from 390 to 750 nm, and its place is only rough.", "The lowest plasmon is taken as the first energy at which ε₁ rises through zero with an ε₂ under 2, or under 5 if that zero is sharp."], "values": {"unscreened_plasma_energy_of_free_electrons_eV": 3.6, "polarisation_of_plasmon_and_onset": "none, as they are those of the mean ε", "lowest_plasmon_eV": null, "interband_onset_eV": null, "reflectance_percent": {"450 nm": 49, "550 nm": 50, "633 nm": 50, "650 nm": 51}, "permittivity_at_633_nm": {"ε1": 9.5, "ε2": 23}, "dip_in_reflectance": {"wavelength_nm": 500, "reflectance_percent": 49}, "interband_ε2": {"0.5 eV": 47, "0.75 eV": 41, "1 eV": 35, "1.25 eV": 22, "1.5 eV": 20, "2 eV": 22, "3 eV": 21, "5 eV": 13}, "colour_CIELAB": {"L*": 76, "a*": 0, "b*": 1, "C*": 1}, "sunlight_absorbed_by_an_opaque_piece_percent": 46, "daylight_through_a_10_nm_film_percent": 20, "width_of_hyperbolic_range_eV": 0.0, "absorption_of_a_small_sphere_in_water_um2_per_um3": {"400 to 700 nm": 9.6, "700 to 1350 nm": 4.9}, "mean_interband_ε2_from_800_to_2500_nm": 32}, "structure": {"cell": {"a": 5.725, "c": 3.663}, "sites": [["Nb", "4g", 0.174, 0.674, 0], ["Ir", "2b", 0, 0, 0.5], ["B", "4h", 0.3846, 0.8846, 0.5]], "relaxed_in": "r²SCAN", "starting_structure": "a calculated one from the Alexandria database"}, "ground_state": {"method": "r²SCAN", "program": "dft", "energy_above_hull_meV_per_atom": 59, "magnetic_order": "none"}, "notes_on_the_results": {"notes": ["The mean ε₁ first rises through zero at 0.75 eV, but with an ε₂ of 44 that is too damped to count as a plasmon. The mean ε has no plasmon up to 24 eV.", "The mean ε₂ of the transitions between bands is already over 1 at 0.3 eV, the lowest energy that is looked at, so no onset is given.", "At 633 nm, by axis, ε is 12 + 27i across c and 5.0 + 14i along c. Depending on the polarisation, it reflects 54% across c and 44% along c, a contrast of 10 points.", "The absorption of a small sphere of it in water has no strong, clear peak between 0.5 and 5 eV, but rises to 40 μm² per μm³ by 5 eV. The sphere's plasmon needs ε₁ near −3.5 and a small ε₂.", "From 5.82 eV to 7.92 eV, ε₁ is negative for one polarisation and positive for another, and that is the widest of several such stretches. But to count as hyperbolic it has to be larger in size than ε₂ in both, and no such range is 0.05 eV wide. Within that stretch it comes nearest at 7.24 eV, where ε is −1.9 + 7.9i across c and 3.2 + 9.3i along c."]}, "run_times": {"this_property": ["r²SCAN single point with independent-particle optics (10 atoms, 504 k-points, 252-point k-mesh for the optics, 121 bands, k·p interpolation between the k-points): 38 s on 4 vCPUs (Intel Xeon)."]}}